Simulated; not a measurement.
{"formula": "La3Al2Sn4", "space_group": "C2/m", "property": "Mössbauer parameters", "of": {"nucleus": "119Sn"}, "method": {"name": "r²SCAN", "program": "dft", "known_error": "In our tests its isomer shifts missed 27 measured ones by 0.12 mm/s on average, and its splittings were typically a quarter off, and too large for tin(II)."}, "notes": ["The parameters are for atoms at rest. Velocities are for the γ ray of 23.87 keV. The splitting has the sign of eQVzz, for the excited level's tabulated quadrupole moment Q of −132 mb (Stone, IAEA, INDC(NDS)-0833, 2021). A site's number counts its element's sites in the structure's order.", "The isomer shift is against CaSnO₃ or SnO₂, from the density at the nucleus by a straight line that is fitted to the measured shifts of 27 sites. How well it ranks similar crystals hasn't been tested.", "Spin–orbit coupling is left out, which can move the gradients at and beside Sn. In our tests it moved some heavy elements' by next to nothing, and Bi's in Bi₂Se₃ by over half."], "values": {"sites": {"Sn1": {"isomer_shift_mm_per_s": 1.87, "quadrupole_splitting_mm_per_s": -0.73, "Vzz_1e21_V_per_m2": 8.52, "asymmetry": 0.48, "Vzz_axis": "towards a neighbouring Sn"}, "Sn2": {"isomer_shift_mm_per_s": 1.96, "quadrupole_splitting_mm_per_s": 0.86, "Vzz_1e21_V_per_m2": -10.0, "asymmetry": 0.51, "Vzz_axis": "at 52° to its shortest bond (to Al)"}}, "mean_isomer_shift_mm_per_s": 1.92}, "structure": {"cell": {"a": 12.235, "b": 4.598, "c": 9.241, "beta": 100.7}, "sites": [["La", "2a", 0, 0, 0], ["La", "4i", 0.331, 0, 0.334], ["Al", "4i", 0.3571, 0, 0.6874], ["Sn", "4i", 0.0375, 0, 0.3597], ["Sn", "4i", 0.3076, 0, 0.9597]], "relaxed_in": "r²SCAN", "starting_structure": "a calculated one from the Alexandria database"}, "ground_state": {"method": "r²SCAN", "program": "dft", "energy_above_hull_meV_per_atom": 66, "magnetic_order": "none"}, "notes_on_the_results": {"notes": ["By Löwdin's projections, Sn1's valence shell holds 1.28 s and 2.87 p electrons, of which the p orbital along the axis of Vzz holds 0.88 electrons, and the two across it 0.99 each on average; Sn2's valence shell holds 1.31 s and 2.82 p electrons, of which the p orbital along the axis of Vzz holds 1.05 electrons, and the two across it 0.89 each on average. These counts move charge from anions to cations, so they compare only between sites with like neighbours, and to about 0.03 electron. In our tests an imbalance of under 0.2 electron followed the gradient poorly. In a few test crystals an s electron was worth about +3.6 mm/s of shift, and a p electron −0.4."]}, "run_times": {"this_property": ["r²SCAN single point with electric field gradients, 2 runs (9 atoms): 32 s (768 k-points) and 43 s (1,620 k-points) on 16 vCPUs (Intel Xeon).", "r²SCAN single point (9 atoms, 384 k-points): 21 s on 16 vCPUs (AMD EPYC).", "Together these used 26 vCPU-minutes."]}}